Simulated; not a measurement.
{"formula": "Ca3Mg2Ag3", "space_group": "P6_3/mcm", "property": "Bader charges", "method": {"name": "r²SCAN, with Bader's analysis of an all-electron density by linearised augmented plane waves (LAPW), on the structure that was relaxed by PAW", "program": "The DFT code, after a first analysis in the DFT code", "known_error": "LAPW is used since a first analysis by PAW showed a very flat density between the atoms. There a small change of the density can create, remove or multiply the electrons outside the atoms, and the DFT code warns that even a small error or strain can change an atom's charge by over 1 e. We give no figure for LAPW's own error, and these values are for one functional, one volume and one k-mesh, and for its default basis. A larger basis can still change or remove a faint maximum."}, "notes": ["A Bader charge is not an oxidation state: in a salt it's usually smaller, and in an alloy it also counts how the atoms share the space.", "Our own script averages the atoms' charges, and gives any maximum of the density on a bond between two like atoms of a non-metal or metalloid to those atoms.", "Electrons between the atoms, as in an electride, count as an atom's unless the density has a maximum there."], "values": {"mean_charges_e": {"Ca": 1.27, "Mg": 1.29, "Ag": -2.1}, "mean_basin_volumes_Å3": {"Ca": 17.1, "Mg": 9.5, "Ag": 43.1}, "electrons_outside_the_atoms_per_formula_unit": 0.08}, "structure": {"cell": {"a": 8.759, "c": 6.028}, "sites": [["Ca", "6g", 0.2649, 0, 0.25], ["Mg", "4d", "1/3", "2/3", 0], ["Ag", "6g", 0.5975, 0, 0.25]], "relaxed_in": "r²SCAN", "starting_structure": "a calculated one from the Alexandria database"}, "ground_state": {"method": "r²SCAN", "program": "dft", "energy_above_hull_meV_per_atom": 27, "magnetic_order": "none"}, "notes_on_the_results": {"notes": ["The density has maxima away from the nuclei, whose 0.08 electrons per formula unit belong to no atom.", "Those maxima are faint: on the way to a nearby nucleus the density falls by at most 0.097%. The charges of a formula unit's atoms add up to the electrons outside the atoms, and so depend on them too.", "A run by PAW on the same build, with a cutoff of 700 eV, has 0.07 electrons per formula unit outside the atoms, and the same charges within 0.01 e."]}, "run_times": {"this_property": ["r²SCAN single point with Bader charges (16 atoms, 288 k-points): 45 s on 4 vCPUs (AMD EPYC).", "r²SCAN all-electron LAPW single point with Bader charges (16 atoms, 288 k-points): 4.7 min on 4 vCPUs (Intel Xeon).", "r²SCAN single point with Bader charges (16 atoms, 288 k-points, 700 eV cutoff): 50 s on 4 vCPUs (Intel Xeon).", "Together these used 25 vCPU-minutes."]}}